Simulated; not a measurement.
{"formula": "Y2Ge2O7", "space_group": "P4_32_12", "property": "Seebeck coefficient against doping and temperature", "of": {"carriers": "electrons"}, "method": {"name": "Boltzmann equation at a constant relaxation time, on r²SCAN's bands with spin–orbit coupling", "program": "The DFT code and BoltzTraP2 26.3.1", "known_error": "In our only tests with gaps over 1 eV in r²SCAN, on three oxides and TiCoSb, whose gaps reach 2.2 eV, it fell short of all 14 measured coefficients, typically by a third. Our checks add no k-points between the lines that a note describes, so a value can occasionally be off by several times what they show, above all where many bands cross near an edge, as in a supercell."}, "notes": ["Each mass is that of one parabolic band with as many electrons and the same conductivity or Seebeck coefficient.", "The values without an axis are for grains of all orientations side by side.", "While one sign of carrier conducts, the coefficient depends on how the relaxation time changes with energy, and not on its length. The second set of values has scattering in proportion to the density of states, which in doped crystals missed measurements by more, nearly always falling short, and sometimes had the wrong sign.", "The highest power factor is sought among the dopings of 10¹⁷ to 10²¹ per cm³ that give the coefficient the carriers' own sign, and leave the Fermi level within 0.5 eV of the gap.", "Doping only moves the Fermi level in the static crystal's bands, which is crude at 10²¹ per cm³. Phonon drag and polarons are left out, and whether the crystal can be so doped or so heated isn't calculated.", "The remaining notes are on the crystal's structure and ground state.", "A real form can lie above another if it is made at high pressure or temperature. DFT can also misrank two forms, as r²SCAN puts rutile above anatase, and hcp Co above bcc.", "The gap in r²SCAN is typically 20 to 30% too narrow, by our tests."], "caution": "Some of these results are doubtful; see the notes after them.", "values": {"net_doping_per_cm3": [1e+18, 1e+19, 1e+20, 1e+21], "seebeck_coefficient_microvolt_per_K": {"300 K": [-398, -208, -66, null], "600 K": [-489, -294, -122, null], "900 K": [-543, -347, -164, null]}, "seebeck_coefficient_with_scattering_by_density_of_states_microvolt_per_K": {"300 K": [-352, -166, -40, null], "600 K": [-439, -245, -81, null], "900 K": [-490, -294, -116, null]}, "seebeck_coefficient_by_axis_microvolt_per_K": {"a": {"300 K": [-397, -207, -66, null], "600 K": [-488, -292, -120, null], "900 K": [-542, -345, -162, null]}, "c": {"300 K": [-398, -208, -67, null], "600 K": [-490, -295, -123, null], "900 K": [-546, -349, -167, null]}}, "conductivity_over_relaxation_time_1e18_per_ohm_m_s": {"300 K": [0.058, 0.58, 5.4, null], "600 K": [0.056, 0.56, 5.3, null], "900 K": [0.054, 0.53, 5.1, null]}, "conductivity_over_relaxation_time_by_axis_1e18_per_ohm_m_s": {"a": {"300 K": [0.052, 0.51, 4.8, null], "600 K": [0.049, 0.49, 4.6, null], "900 K": [0.047, 0.47, 4.4, null]}, "c": {"300 K": [0.072, 0.72, 6.8, null], "600 K": [0.07, 0.69, 6.6, null], "900 K": [0.067, 0.67, 6.5, null]}}, "fermi_level_above_the_conduction_band_bottom_eV": {"300 K": [-0.05, 0.01, 0.16, null], "600 K": [-0.16, -0.04, 0.14, null], "900 K": [-0.3, -0.11, 0.11, null]}, "conductivity_mass_in_electron_masses": {"300 K": [0.48, 0.49, 0.52, null], "600 K": [0.5, 0.51, 0.53, null], "900 K": [0.53, 0.53, 0.55, null]}, "seebeck_mass_in_electron_masses": {"300 K": [0.47, 0.48, 0.49, null], "600 K": [0.48, 0.48, 0.49, null], "900 K": [0.49, 0.49, 0.5, null]}, "highest_power_factor_over_relaxation_time_1e10_W_per_m_K2_s": {"300 K": 2.9, "600 K": 7.9, "900 K": 14}, "doping_at_that_power_factor_per_cm3": {"300 K": 3e+19, "600 K": 8e+19, "900 K": 2e+20}, "seebeck_coefficient_at_that_power_factor_microvolt_per_K": {"300 K": -133, "600 K": -134, "900 K": -136}, "gap_of_these_bands_eV": 4.69}, "structure": {"cell": {"a": 6.814, "c": 12.411}, "sites": [["Y", "8b", 0.1243, 0.3527, 0.385], ["Ge", "8b", 0.0993, 0.1527, 0.8696], ["O", "4a", 0.196, 0.196, 0], ["O", "8b", 0.0313, 0.077, 0.6264], ["O", "8b", 0.0627, 0.6619, 0.3214], ["O", "8b", 0.143, 0.3151, 0.205]], "relaxed_in": "r²SCAN", "starting_structure": "a measured one from the Crystallography Open Database"}, "ground_state": {"method": "r²SCAN", "program": "dft", "energy_above_hull_meV_per_atom": 8, "magnetic_order": "none"}, "notes_on_the_results": {"notes": ["The bands have a gap of 4.69 eV, against a gap of 4.69 eV without spin–orbit coupling.", "The sums count the calculated bands' states within 1.2 eV of the band edges, with BoltzTraP2's limit on the Fermi function's argument (fd._FD_XMAX) set to 60. For the second set, our script finds the mean squared velocity at each energy in bins of 0.005 meV, on up to eight randomly shifted k-meshes.", "BoltzTraP2 interpolated the bands from 207 k-points that symmetry leaves distinct, and misses further points near the edges by about 2 meV. The crystal's lattice planes lie up to 12.4 Å apart, so each k-point near a band edge was put on a line of 16 across the zone, at right angles to those planes. As a check, the sums were repeated with lines of half as many, and with a Fourier series that is smoother from one line to the next, each time with other random shifts. That changes the given tables of Seebeck coefficients and conductivities by 2% or less, with a coefficient's size taken as at least 86 μV/K and at most 500.", "A null Seebeck coefficient at one doping is where the Fermi level would lie over 0.5 eV beyond the gap, which wasn't calculated.", "The remaining notes are on the crystal's structure and ground state.", "The crystal lies 8 meV per atom above another structure of this formula, one from the Materials Project in space group Fd-3m."]}, "run_times": {"this_property": ["r²SCAN+SOC single point with band energies, 3 runs (44 atoms, 16 k-points): from 55 s (bands at 15 k-points) to 2.1 min (bands at 41 k-points) on 16 vCPUs (AMD EPYC), summing to 4.0 min.", "r²SCAN+SOC single point with band energies, 2 runs (44 atoms, 16 k-points): 7.5 min (bands at 83 k-points) and 13 min (bands at 82 k-points) on 16 vCPUs (Intel Xeon).", "BoltzTraP2, band interpolation and Boltzmann transport, 3 runs (44 atoms, 68 bands): from 47 s to 80 s (both of those: 207 irreducible k-points) on 4 vCPUs (AMD EPYC), summing to 3.0 min.", "Together these used 6.7 vCPU-hours."]}}